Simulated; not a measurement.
{"formula": "Ti2O3", "space_group": "Pnma", "property": "a calculation that gave no result", "of": {"calculation": "the phonons' Boltzmann equation", "settings": {"functional": "r2SCAN+U", "temperature": 300, "grain": 100}}, "method": {"name": "the phonons' Boltzmann equation, for the crystal as relaxed in r²SCAN+U (U = 1.4 eV on Ti)", "program": "dft"}, "notes": ["The remaining notes are on the crystal's structure and ground state.", "A real form can lie above another if it is made at high pressure or temperature. DFT can also misrank two forms, as r²SCAN puts rutile above anatase, and hcp Co above bcc.", "r²SCAN+U can choose the wrong magnetic order, or give one to a crystal that really has none.", "A U can give moments to a compound with one d electron that really has none, as it does the metal SrVO₃, and VO₂, whose ions really pair."], "caution": "Some of these results are doubtful; see the notes after them.", "structure": {"cell": {"a": 7.846, "b": 2.881, "c": 8.173}, "sites": [["Ti", "4c", 0.0249, 0.25, 0.1842], ["Ti", "4c", 0.1926, 0.25, 0.5172], ["O", "4c", 0.1213, 0.25, 0.9472], ["O", "4c", 0.29, 0.25, 0.1893], ["O", "4c", 0.4436, 0.25, 0.8749]], "relaxed_in": "r²SCAN+U (U = 1.4 eV on Ti)", "starting_structure": "a calculated one from the Materials Project"}, "ground_state": {"method": "r²SCAN+U", "program": "dft", "energy_above_hull_meV_per_atom": 63, "magnetic_order": "antiferromagnetic"}, "notes_on_the_results": {"notes": ["Those differ slightly, which adds to the error of any difference between the runs, and can by itself fail a check.", "The conductivity isn't settled, since in 1 of the first 2 pairs of displaced supercells the electrons settled with other magnetic moments than the crystal's at rest.", "The remaining notes are on the crystal's structure and ground state.", "The crystal lies 63 meV per atom above another structure of this formula, one from OQMD in space group Immm.", "Another structure of this formula, one from the Materials Project in space group C2/c, lies 52 meV per atom below the crystal.", "In its magnetic order, a distortion shifts atoms by up to 0.01 Å, which is averaged out in the structure that is given."]}, "run_times": {"this_calculation": ["Drawing of randomly displaced supercells: 3 s on 4 vCPUs (Intel Xeon).", "r²SCAN+U single point (200 atoms, 2×2×2 k-mesh, spin-polarised): 23 min on 32 vCPUs (AMD EPYC).", "r²SCAN+U single point, 3 runs (2×2×2 k-mesh, spin-polarised): from 94 s (120 atoms) to 4.7 min (200 atoms) on 16 vCPUs (AMD EPYC), summing to 8.2 min.", "Together these used 14 vCPU-hours."]}}